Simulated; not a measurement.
{"formula": "ZrTi4N", "space_group": "C2/c", "property": "surface energy and work function", "of": {"face": "(1 0 0)", "termination": "half a plane of Zr, with Ti at 1.34 Å beneath it as cut"}, "method": {"name": "r²SCAN on a slab", "program": "dft", "known_error": "In our r²SCAN tests, work functions were 0.2 eV too low on average and up to 0.7 (37 faces of 16 crystals), and five elements' mean surface energies within 21% of measurement; compounds' are untested."}, "notes": ["The surface stress is rough: in our test on one face of a metal, it went from 0.8 to 1.9 N/m with the mesh and the thickness.", "The cut leaves half of one plane on each side, and a face that ends in a whole plane can have very different values.", "The cut breaks 33.6 Zr–Ti (2.95 to 3.15 Å) and 13.4 Ti–Ti (3.03 to 3.16 Å) bonds per nm², for the two new faces together.", "The slab is bare and stoichiometric. A learned potential (PET-OMat) chose its cut and starting positions, from which r²SCAN relaxed it. A reconstruction may have been missed, and no other thickness was tried."], "structure": {"cell": {"a": 13.365, "b": 5.224, "c": 5.7, "beta": 105.36}, "sites": [["Zr", "4e", 0, 0.1026, 0.25], ["Ti", "8f", 0.1036, 0.4129, 0.9403], ["Ti", "8f", 0.2098, 0.0725, 0.6631], ["N", "4c", 0.25, 0.25, 0]], "relaxed_in": "r²SCAN", "starting_structure": "a calculated one from the Alexandria database", "slab": {"atoms": 48, "thickness_A": 12.9, "surface_cell": {"a": 5.7, "b": 10.45, "gamma": 90.0}}}, "values": {"surface_energy_J_per_m2": 2.12, "work_function_eV": 3.61, "tensile_surface_stress_averaged_over_directions_N_per_m": 1.7, "outer_atoms_move_out_from_slab_middle_A": {"Zr": -0.18}}, "ground_state": {"method": "r²SCAN", "program": "dft", "energy_above_hull_meV_per_atom": 54, "magnetic_order": "none"}, "notes_on_the_results": {"notes": ["Another cut of this face gives 2.03 J/m², as the mean of its two sides."]}, "run_times": {"this_property": ["The learned potential PET-OMat, first guess at the structure, which DFT may not use (12 atoms): 9 s on 4 vCPUs (AMD EPYC).", "The learned potential PET-OMat, screening and relaxations of candidate slabs, 3 runs (at most 112 atoms): from 66 s (1 face) to 5.8 min (16 faces) on 16 vCPUs (AMD EPYC), summing to 8.1 min.", "r²SCAN relaxation in a fixed cell (24 atoms, 49 k-points, cell with vacuum, 9 steps): 4.0 min on 4 vCPUs (Intel Xeon).", "r²SCAN relaxation in a fixed cell, 2 runs (48 atoms, cell with vacuum): 53 s (28 k-points, 7 steps) and 1.7 min (21 k-points, 8 steps) on 16 vCPUs (AMD EPYC).", "r²SCAN single point, 2 runs: 3 s (12 atoms, 1,210 k-points) and 4 s (24 atoms, 110 k-points, cell with vacuum) on one H100 GPU.", "r²SCAN single point, 2 runs (48 atoms, cell with vacuum): 4.7 min (55 k-points) and 5.4 min (60 k-points) on 4 vCPUs.", "r²SCAN single point, 2 runs (24 atoms, 660 k-points): 52 s to 2.0 min each on 16 vCPUs.", "r²SCAN relaxation in a fixed cell, 3 runs (cell with vacuum): from 76 s (24 atoms, 42 k-points, 6 steps) to 3.5 min (72 atoms, 21 k-points, 7 steps) on 16 vCPUs (AMD EPYC), summing to 7.3 min.", "r²SCAN single point, 6 runs: from 40 s (12 atoms, 1,078 k-points) to 2.2 min (72 atoms, 44 k-points, cell with vacuum) on 16 vCPUs (AMD EPYC), summing to 7.0 min.", "Together these used 8.4 vCPU-hours and 8 s of an H100.", "These runs were for 6 cuts of its faces together."]}}